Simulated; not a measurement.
{"formula": "Li3Al2RhO6", "space_group": "C2/m", "property": "Bader charges", "method": {"name": "r²SCAN, with Bader's analysis of the density", "program": "our DFT code", "known_error": "In our tests on over 100 crystals, our DFT code's and VASP's mean charges of an element differed by 0.01 e in the median, and by about 0.3 e at most, in perchlorates, where our DFT code's match a calculation with all the electrons."}, "notes": ["A Bader charge is not an oxidation state: in a salt it's usually smaller, and in an alloy it also counts how the atoms share the space.", "Our own script averages the atoms' charges, and gives any maximum of the density on a bond between two like atoms of a non-metal or metalloid to those atoms.", "The remaining notes are on the crystal's structure and ground state.", "In our tests on compounds of Rh, Ir, Pd, Pt or Au with oxygen or a halogen, the gap in r²SCAN was typically 30 to 50% narrower than HSE06's, which may itself be too wide."], "values": {"mean_charges_e": {"Li": 0.91, "Al": 2.58, "Rh": 1.24, "O": -1.52}, "mean_basin_volumes_Å3": {"Li": 2.9, "Al": 3.1, "Rh": 11.6, "O": 12.5}}, "structure": {"cell": {"a": 4.969, "b": 8.612, "c": 5.03, "beta": 109.29}, "sites": [["Li", "2a", 0, 0, 0], ["Li", "4g", 0, 0.3358, 0], ["Al", "4h", 0, 0.167, 0.5], ["Rh", "2d", 0, 0.5, 0.5], ["O", "4i", 0.2201, 0, 0.7217], ["O", "8j", 0.2492, 0.1769, 0.2801]], "relaxed_in": "r²SCAN", "starting_structure": "a calculated one, made by putting other elements into a structure from the Materials Project or the Crystallography Open Database and relaxing it with the learned potential PET-OMat"}, "ground_state": {"method": "r²SCAN", "program": "our DFT code", "energy_above_hull_meV_per_atom": 0, "magnetic_order": "none"}, "run_times": {"this_property": ["Our DFT code, r²SCAN single point with Bader charges (12 atoms, 448 k-points): 20 s on 4 vCPUs (Intel Xeon)."]}}